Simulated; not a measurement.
{"material": "amorphous SiO₂/largely crystalline HfO₂ with an oxide layer of 50% Nb and 50% W", "family": "dipole layers between amorphous silica and largely crystalline hafnia", "design": {"dopant": "W", "codopant": "Nb", "share": 50}, "added_cations_1e14_per_cm2": {"Nb": 3.63, "W": 3.63}, "method": "Learned potentials made this structure. NEP89 quenched the two films, and PET-MAD relaxed them, and then, with every mass set to 25 u, melted the middle of the stack at 5000 K, held it at 3200 K for 4.5 ps, cooled it to 1400 K in 9 ps and then to 100 K, and relaxed it. r²SCAN at 500 eV (PAW, Γ point, dipole correction) then relaxed it for up to 12 steps, towards 0.12 eV/Å. Atoms tagged 0 stayed where the potentials put them, and those tagged 2 moved as one body. The undoped stacks' and crystalline oxides' values were calculated beforehand in the DFT code, with the same PAW files. A threshold shift is the vacuum step of a blank, which is the same stack with a layer of HfO₂, less this stack's.", "check_against_measurements": "This method missed its check: for six elements, differences between mean shifts were 0.32 V off, where 0.25 was allowed and predicting no change gives 0.44. That supports a large change's direction, and not its size. The other quantities are unchecked. No measured shift was compared for Nb. No measured shift was compared for W.", "limits": "There is no silicon channel, gate metal or fixed charge, and the layer was put at the interface by hand. The potentials have no explicit long-range electrostatics. PET-MAD's energies favour large dipoles more than r²SCAN's do, so it probably exaggerates differences between layers. The slab's free faces can set its gap. The melt's height is fixed by an assumed volume for each oxide, which the added thickness mostly repeats.", "note": "This is one small glass. Its step scatters from glass to glass by 0.6 to 1.2 V, depending on the layer, so only the mean of many is a prediction. A state's shares are as the DFT code divides it among the atoms, and another division would give other shares.", "zero_of_the_shifts": "The blank only adds HfO₂ to HfO₂, which should shift nothing, yet its vacuum step lies 0.26 ± 0.05 V from that of the stack with no layer, for an unknown cause. So the zero of these shifts is unsure by about that much, and those from the blank were mostly more negative than the measured ones. This layer's mean shift is negative from the blank and positive from the stack with no layer, so the calculation doesn't show which way it moves a threshold.", "threshold_shift_of_all_cells_V": {"mean": -0.251, "standard_error": 0.067, "cells": 125, "mean_from_the_stack_with_no_layer": 0.015}, "r2SCAN": {"vacuum_step_hafnia_less_silica_eV": -0.209, "slab_gap_eV": 2.061, "highest_filled_state_shares": {"O": 0.95, "Si": 0.0, "Hf": 0.05, "Nb": 0.0, "W": 0.0}, "lowest_empty_state_shares": {"O": 0.36, "Si": 0.01, "Hf": 0.01, "Nb": 0.39, "W": 0.23}, "threshold_shift_V": -1.34, "largest_force_left_eV_per_angstrom": 0.246, "dopants": {"Nb": {"effective_coordination_number": 4.87, "oxygen_bond_angstrom": 1.932, "share_of_its_oxygens_on_Si": 0.29, "share_of_its_oxygens_on_Hf": 0.29}, "W": {"effective_coordination_number": 4.37, "oxygen_bond_angstrom": 1.821, "share_of_its_oxygens_on_Si": 0.11, "share_of_its_oxygens_on_Hf": 0.44}}, "Si_O_Si_bridges": 44, "oxygens_on_one_Si": 8, "O_O_bonds": 0}, "structure_from_the_learned_potentials": {"cell_angstrom": [10.5, 10.5, 30.0], "elements": "O O Si O O O O O O O Si O O O Si Si O O Si Si O O Si Si O O Si O Si Si O Si Si Si Si Si O Si Si O Si O Si O O O O O Si O O O O O O Si O O O O O O O Si O O Si O O O O O Hf O O Hf O O O O O Hf Hf Hf O Hf O O O O Hf O O O Hf O O Hf Hf O O O O O O O Hf O O O Hf Hf Hf O O O O O O O O Hf O O O Hf Hf Hf O Hf O Hf O O Hf O O O O Hf Hf Hf O O Nb O W O O O O Nb O O O O O O O O O W O O O Nb O W O O O W O Nb", "tags": "010111010010110100001001011111000111000000000101000011110111110111111000211212212211112222212211112211211212211121122121221121121222211211221221111111111111111111111111111111", "positions_angstrom": [[8.918, 8.432, 8.202], [2.843, 9.94, 12.182], [9.775, 1.052, 6.968], [8.065, 10.104, 9.911], [7.467, 7.626, 10.343], [3.214, 1.864, 11.232], [4.837, 8.443, 7.799], [0.716, 6.233, 11.931], [6.283, 1.078, 8.415], [0.777, 1.049, 6.38], [7.253, 7.41, 11.952], [5.702, 6.305, 5.371], [9.984, 8.253, 10.548], [4.781, 6.584, 9.813], [7.134, 6.383, 6.243], [1.77, 9.499, 13.303], [3.78, 4.45, 5.116], [2.109, 9.531, 5.256], [1.842, 8.138, 6.097], [5.511, 2.351, 7.77], [8.756, 7.082, 12.53], [2.535, 3.349, 7.07], [4.111, 5.93, 5.767], [8.754, 3.32, 10.223], [6.579, 3.515, 7.547], [0.508, 8.611, 12.891], [0.47, 1.488, 9.686], [3.363, 6.418, 12.188], [10.229, 7.518, 11.974], [8.617, 8.598, 9.741], [4.159, 5.885, 7.391], [8.142, 3.76, 7.269], [2.794, 3.078, 8.639], [3.152, 3.506, 11.27], [0.744, 6.116, 15.708], [1.999, 5.681, 12.776], [8.94, 2.442, 6.668], [2.239, 0.499, 5.954], [9.228, 8.556, 6.611], [8.087, 7.658, 5.841], [5.133, 6.892, 8.234], [8.111, 5.044, 6.244], [3.501, 2.99, 5.805], [4.367, 2.756, 8.838], [4.866, 2.257, 6.295], [10.262, 2.736, 10.419], [2.849, 6.98, 5.448], [6.044, 2.152, 12.92], [3.508, 9.333, 8.129], [3.264, 0.193, 7.235], [6.653, 6.576, 7.786], [2.259, 8.384, 7.666], [5.808, 0.327, 10.937], [4.583, 4.294, 11.325], [2.227, 4.085, 12.483], [2.68, 0.337, 10.84], [0.204, 7.961, 6.154], [2.465, 4.07, 9.869], [7.66, 2.119, 10.296], [6.078, 6.305, 12.105], [6.735, 8.795, 12.605], [1.036, 0.386, 10.719], [8.663, 4.085, 8.78], [6.943, 0.743, 9.849], [3.378, 9.943, 9.65], [8.4, 3.985, 11.675], [4.698, 5.93, 11.327], [1.826, 1.824, 8.895], [5.283, 6.144, 17.23], [9.102, 10.183, 6.359], [2.8, 1.732, 5.023], [9.939, 0.973, 8.588], [10.416, 8.107, 24.55], [5.3, 5.365, 21.442], [8.836, 5.216, 21.291], [6.915, 2.859, 24.553], [1.61, 8.039, 21.229], [1.668, 4.152, 24.925], [3.415, 1.383, 23.163], [3.531, 6.655, 20.286], [10.414, 9.358, 22.967], [3.416, 2.857, 24.551], [5.954, 9.447, 17.852], [0.16, 9.472, 20.746], [8.755, 10.497, 21.288], [8.738, 6.554, 19.693], [8.666, 1.713, 24.977], [3.415, 6.634, 23.165], [6.917, 6.633, 23.165], [8.664, 9.402, 24.925], [8.666, 5.521, 23.452], [4.921, 10.47, 21.295], [10.416, 6.636, 23.161], [1.664, 1.711, 24.975], [0.103, 4.033, 20.826], [5.468, 8.657, 19.606], [7.213, 0.103, 19.038], [6.579, 3.879, 20.866], [3.416, 8.108, 24.552], [5.165, 1.711, 24.976], [1.887, 0.129, 21.265], [10.304, 7.866, 19.542], [10.415, 1.385, 23.164], [2.585, 8.66, 19.02], [4.668, 8.528, 16.493], [5.166, 6.961, 24.977], [1.026, 4.076, 17.804], [6.915, 9.357, 22.968], [10.415, 4.108, 22.97], [2.047, 2.94, 20.991], [6.904, 9.61, 20.843], [8.885, 1.397, 19.076], [6.917, 8.106, 24.552], [2.383, 4.768, 19.041], [3.402, 1.715, 18.745], [5.161, 4.152, 24.925], [8.662, 4.153, 24.927], [1.521, 5.403, 21.323], [6.916, 1.384, 23.165], [4.884, 2.756, 21.185], [8.668, 6.961, 24.977], [5.165, 0.271, 23.452], [0.471, 2.098, 16.518], [8.123, 2.659, 20.421], [3.415, 4.108, 22.967], [3.5, 4.627, 20.752], [3.365, 1.501, 20.786], [1.664, 0.272, 23.45], [7.678, 4.668, 16.82], [5.165, 5.522, 23.453], [5.165, 9.402, 24.925], [8.664, 0.272, 23.452], [6.915, 4.106, 22.969], [5.057, 4.033, 19.15], [3.509, 8.614, 20.734], [1.664, 9.402, 24.923], [7.38, 9.43, 16.451], [7.16, 5.239, 19.283], [3.416, 9.356, 22.968], [10.416, 2.857, 24.553], [1.652, 6.848, 19.393], [1.665, 5.522, 23.453], [1.664, 6.961, 24.977], [7.611, 7.172, 15.044], [8.826, 3.368, 15.858], [10.407, 5.351, 19.18], [3.942, 2.217, 17.062], [10.261, 7.383, 15.539], [1.471, 6.172, 17.143], [9.743, 9.908, 15.979], [9.352, 2.402, 14.309], [3.863, 9.831, 15.575], [5.452, 3.18, 16.747], [2.697, 8.814, 14.437], [2.743, 3.514, 16.822], [5.134, 10.299, 14.276], [7.86, 7.93, 20.727], [8.026, 0.709, 12.99], [7.403, 3.799, 14.554], [10.334, 0.115, 19.147], [8.323, 7.235, 17.701], [0.652, 0.448, 15.834], [1.114, 0.345, 14.051], [1.937, 10.07, 16.64], [4.888, 0.434, 17.148], [6.284, 0.15, 12.786], [1.656, 5.893, 14.366], [6.099, 4.768, 17.773], [8.425, 2.133, 17.168], [3.333, 1.38, 15.564], [10.499, 2.871, 19.106], [8.554, 8.055, 16.141], [10.361, 4.675, 16.023], [7.799, 2.753, 13.073]]}, "structure_after_r2SCAN": {"cell_angstrom": [10.5, 10.5, 30.0], "elements": "O O Si O O O O O O O Si O O O Si Si O O Si Si O O Si Si O O Si O Si Si O Si Si Si Si Si O Si Si O Si O Si O O O O O Si O O O O O O Si O O O O O O O Si O O Si O O O O O Hf O O Hf O O O O O Hf Hf Hf O Hf O O O O Hf O O O Hf O O Hf Hf O O O O O O O Hf O O O Hf Hf Hf O O O O O O O O Hf O O O Hf Hf Hf O Hf O Hf O O Hf O O O O Hf Hf Hf O O Nb O W O O O O Nb O O O O O O O O O W O O O Nb O W O O O W O Nb", "tags": "010111010010110100001001011111000111000000000101000011110111110111111000211212212211112222212211112211211212211121122121221121121222211211221221111111111111111111111111111111", "positions_angstrom": [[8.918, 8.432, 8.202], [2.937, 10.018, 12.178], [9.775, 1.052, 6.968], [8.039, 10.121, 9.898], [7.559, 7.624, 10.35], [3.208, 1.942, 11.225], [4.837, 8.443, 7.799], [0.844, 6.412, 11.859], [6.283, 1.078, 8.415], [0.777, 1.049, 6.38], [7.362, 7.449, 11.965], [5.702, 6.305, 5.371], [10.043, 8.406, 10.546], [4.848, 6.605, 9.812], [7.134, 6.383, 6.243], [1.834, 9.732, 13.33], [3.78, 4.45, 5.116], [2.109, 9.531, 5.256], [1.842, 8.138, 6.097], [5.511, 2.351, 7.77], [8.884, 7.181, 12.525], [2.535, 3.349, 7.07], [4.111, 5.93, 5.767], [8.803, 3.324, 10.224], [6.579, 3.515, 7.547], [0.62, 8.776, 12.886], [0.496, 1.473, 9.673], [3.497, 6.522, 12.159], [10.343, 7.682, 11.972], [8.655, 8.642, 9.744], [4.159, 5.885, 7.391], [8.142, 3.76, 7.269], [2.794, 3.078, 8.639], [3.16, 3.589, 11.264], [0.93, 6.559, 15.631], [2.107, 5.855, 12.732], [8.94, 2.442, 6.668], [2.239, 0.499, 5.954], [9.228, 8.556, 6.611], [8.087, 7.658, 5.841], [5.133, 6.892, 8.234], [8.111, 5.044, 6.244], [3.501, 2.99, 5.805], [4.367, 2.756, 8.838], [4.866, 2.257, 6.295], [10.312, 2.734, 10.393], [2.849, 6.98, 5.448], [6.302, 2.253, 12.989], [3.508, 9.333, 8.129], [3.264, 0.193, 7.235], [6.653, 6.576, 7.786], [2.259, 8.384, 7.666], [5.846, 0.443, 11.006], [4.615, 4.34, 11.301], [2.264, 4.239, 12.464], [2.736, 0.386, 10.837], [0.204, 7.961, 6.154], [2.471, 4.1, 9.842], [7.709, 2.137, 10.258], [6.195, 6.327, 12.096], [6.838, 8.853, 12.585], [1.088, 0.389, 10.701], [8.663, 4.085, 8.78], [6.945, 0.784, 9.861], [3.416, 9.97, 9.641], [8.53, 3.964, 11.699], [4.802, 5.967, 11.33], [1.841, 1.818, 8.872], [5.822, 6.861, 17.209], [9.102, 10.183, 6.359], [2.8, 1.732, 5.023], [9.939, 0.973, 8.588], [10.806, 8.763, 24.48], [5.712, 5.98, 21.346], [9.185, 5.911, 21.259], [7.305, 3.515, 24.482], [1.974, 8.599, 21.306], [2.058, 4.808, 24.854], [3.806, 2.04, 23.092], [3.876, 7.293, 20.221], [10.804, 10.014, 22.896], [3.806, 3.514, 24.48], [6.21, 10.077, 17.766], [0.63, 10.056, 20.688], [9.104, 11.131, 21.155], [9.058, 7.148, 19.639], [9.056, 2.369, 24.906], [3.806, 7.291, 23.094], [7.307, 7.29, 23.094], [9.054, 10.058, 24.854], [9.056, 6.178, 23.381], [5.314, 11.128, 21.25], [10.807, 7.292, 23.09], [2.055, 2.367, 24.904], [0.353, 4.604, 20.775], [5.679, 9.354, 19.527], [7.554, 0.672, 18.963], [6.988, 4.503, 20.838], [3.806, 8.764, 24.481], [5.555, 2.368, 24.906], [2.313, 0.746, 21.204], [10.618, 8.419, 19.613], [10.805, 2.041, 23.094], [2.707, 9.337, 19.098], [4.606, 9.178, 16.725], [5.556, 7.618, 24.906], [1.347, 4.646, 17.776], [7.305, 10.013, 22.898], [10.805, 4.765, 22.9], [2.471, 3.567, 20.894], [7.206, 10.209, 20.756], [9.272, 1.913, 19.274], [7.307, 8.763, 24.481], [2.749, 5.392, 18.929], [3.805, 2.346, 18.631], [5.552, 4.808, 24.855], [9.052, 4.81, 24.856], [1.868, 5.998, 21.235], [7.306, 2.041, 23.094], [5.311, 3.374, 21.066], [9.058, 7.617, 24.906], [5.556, 0.927, 23.381], [0.523, 2.695, 16.469], [8.744, 3.386, 20.599], [3.805, 4.764, 22.896], [3.867, 5.26, 20.653], [3.766, 2.136, 20.677], [2.054, 0.928, 23.379], [8.009, 5.101, 16.687], [5.555, 6.178, 23.382], [5.555, 10.058, 24.854], [9.054, 0.929, 23.381], [7.305, 4.763, 22.898], [5.383, 4.73, 19.045], [3.811, 9.254, 20.72], [2.054, 10.058, 24.852], [7.476, 9.768, 16.26], [7.632, 5.67, 19.164], [3.806, 10.012, 22.897], [10.806, 3.514, 24.482], [1.959, 7.403, 19.436], [2.055, 6.178, 23.382], [2.054, 7.618, 24.906], [7.814, 7.448, 15.017], [9.163, 3.679, 15.989], [10.736, 5.908, 19.147], [4.237, 2.797, 16.897], [10.457, 7.825, 15.388], [1.694, 6.697, 17.034], [9.853, 10.347, 15.932], [9.638, 2.34, 14.506], [3.872, 10.363, 15.616], [5.671, 3.875, 16.607], [2.738, 9.204, 14.558], [2.93, 3.996, 16.666], [5.202, 10.468, 14.228], [8.006, 8.475, 20.559], [8.201, 0.716, 13.07], [7.792, 3.878, 14.569], [10.736, 0.69, 19.102], [8.681, 7.723, 17.623], [0.535, 1.09, 15.552], [1.154, 0.66, 13.835], [1.973, 10.903, 16.352], [5.242, 1.078, 16.999], [6.412, 0.2, 12.831], [1.803, 6.204, 14.288], [6.46, 5.362, 17.686], [8.614, 2.635, 17.369], [3.724, 1.926, 15.37], [10.886, 3.407, 19.09], [8.744, 8.45, 16.014], [10.58, 5.137, 15.996], [8.061, 2.73, 13.16]]}, "run_times": ["melt and quench of 2 cells with the learned potential PET-MAD, 64 runs (174 atoms): 2,181 to 5,642 s each on 4 vCPUs (AMD EPYC, Intel Xeon).", "r²SCAN relaxation, 128 runs (174 atoms): 111 to 949 s each on 16 vCPUs (AMD EPYC, Intel Xeon).", "HSE06 single point, 4 runs (174 atoms): 442 to 530 s each on 16 vCPUs (AMD EPYC)."]}